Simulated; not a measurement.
{"formula": "HfPd6Pt", "space_group": "P4/mmm", "property": "Bader charges", "method": {"name": "r²SCAN, with Bader's analysis of the density", "program": "our DFT code", "known_error": "In our tests on over 100 crystals, our DFT code's and VASP's mean charges of an element differed by 0.01 e in the median, and by about 0.3 e at most, in perchlorates, where our DFT code's match a calculation with all the electrons."}, "notes": ["A Bader charge is not an oxidation state: in a salt it's usually smaller, and in an alloy it also counts how the atoms share the space.", "Our own script averages the atoms' charges, and gives any maximum of the density on a bond between two like atoms of a non-metal or metalloid to those atoms.", "Electrons between the atoms, as in an electride, count as an atom's unless the density has a maximum there.", "The values leave out spin–orbit coupling."], "values": {"mean_charges_e": {"Hf": 1.87, "Pd": -0.26, "Pt": -0.3}, "mean_basin_volumes_Å3": {"Hf": 12.2, "Pd": 15.6, "Pt": 17.4}}, "structure": {"cell": {"a": 5.568, "c": 3.981}, "sites": [["Hf", "1a", 0, 0, 0], ["Pd", "2f", 0, 0.5, 0], ["Pd", "4k", 0.2494, 0.2494, 0.5], ["Pt", "1c", 0.5, 0.5, 0]], "relaxed_in": "r²SCAN", "starting_structure": "a calculated one from the Alexandria database"}, "ground_state": {"method": "r²SCAN", "program": "our DFT code", "energy_above_hull_meV_per_atom": 61, "magnetic_order": "none"}, "run_times": {"this_property": ["Our DFT code, r²SCAN single point with Bader charges (8 atoms, 700 k-points): 33 s on 4 vCPUs (Intel Xeon)."]}}